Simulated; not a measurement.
{"formula": "Cs2ZnRu(CN)6", "space_group": "Fm-3m", "property": "elastic stiffness", "method": {"name": "r²SCAN, from the stresses under strains of about 1% with the atoms relaxed, at 0 K", "program": "dft", "known_error": "In our tests of r²SCAN on semiconductors and insulators without moments, the bulk modulus was typically 6% from the measured one (167 crystals), and the shear modulus 4%, mostly too high (57)."}, "notes": ["The constants are the independent ones, in Voigt's notation.", "The first three moduli are a polycrystal's, as Hill's means of Reuss's and Voigt's bounds, and they give the sound speeds and the Debye temperature. The hydrostatic bulk modulus is a single crystal's, in the limit of zero pressure. The minimum conductivity is Cahill's estimate of what vibrations alone would carry in the same solid fully disordered, at high temperature, and isn't the crystal's.", "An elastically stable crystal can still have unstable vibrations.", "The remaining notes are on the crystal's structure and ground state.", "The gap in r²SCAN is typically 20 to 30% too narrow, by our tests."], "caution": "Some of these results are doubtful; see the notes after them.", "values": {"bulk_modulus_GPa": 61.6, "shear_modulus_GPa": 10.1, "young_modulus_GPa": 28.8, "poisson_ratio": 0.42, "elastically_stable": true, "elastic_constants_GPa": {"C11": 102, "C12": 41.5, "C44": 3.8}, "density_g_per_cm3": 3.28, "hydrostatic_bulk_modulus_GPa": 61.6, "bulk_modulus_bounds_GPa": [61.6, 61.6], "shear_modulus_bounds_GPa": [5.9, 14.3], "universal_anisotropy_index": 7.1, "bulk_over_shear_modulus": 6.09, "young_moduli_along_x_y_z_GPa": [77.8, 77.8, 77.8], "linear_compressibilities_along_x_y_z_per_TPa": [5.41, 5.41, 5.41], "longitudinal_sound_speed_km_per_s": 4.79, "transverse_sound_speed_km_per_s": 1.76, "mean_sound_speed_km_per_s": 2.0, "debye_temperature_K": 224, "minimum_lattice_thermal_conductivity_W_per_m_K": 0.66}, "structure": {"cell": {"a": 10.602}, "sites": [["Cs", "8c", 0.25, 0.25, 0.25], ["Zn", "4a", 0, 0, 0], ["Ru", "4b", 0.5, 0.5, 0.5], ["C", "24e", 0.3102, 0, 0], ["N", "24e", 0.2002, 0, 0]], "relaxed_in": "r²SCAN", "starting_structure": "a calculated one from the Materials Cloud three-dimensional crystals database, as copied in the data set Massive Atomic Diversity"}, "ground_state": {"method": "r²SCAN", "program": "dft", "energy_above_hull_meV_per_atom": 0, "magnetic_order": "none"}, "notes_on_the_results": {"notes": ["The crystal is so anisotropic that its polycrystal's shear modulus, and what follows from that, is only a rough guide."]}, "run_times": {"this_property": ["r²SCAN relaxation in a fixed cell for the elastic constants, 2 runs (16 atoms, 4×4×4 k-mesh): 11 s (4 steps) and 15 s (5 steps) on 16 vCPUs (AMD EPYC).", "r²SCAN relaxation in a fixed cell for the elastic constants (16 atoms, 4×4×4 k-mesh, 3 steps): 15 s on 4 vCPUs (AMD EPYC).", "Together these used 7.9 vCPU-minutes."]}}